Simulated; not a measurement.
{"formula": "Zr2CuAuGa2", "space_group": "P3m1", "property": "electric field gradients and quadrupole couplings", "method": {"name": "r²SCAN", "program": "dft", "known_error": "These runs use's own PAW data, which differ from the ground state's."}, "notes": ["The gradients are for atoms at rest. Vzz is the tensor's principal value of largest size. A coupling is the size of eQVzz/h, for the isotope's tabulated quadrupole moment Q (Stone, IAEA, INDC(NDS)-0833, 2021). A site's number counts its element's sites in the structure's order.", "Spin–orbit coupling is left out, which can move the gradients at and beside Au. In our tests it moved some heavy elements' by next to nothing, and Bi's in Bi₂Se₃ by over half."], "structure": {"cell": {"a": 4.269, "c": 6.684}, "sites": [["Zr", "1a", 0, 0, 0], ["Zr", "1a", 0, 0, 0.4867], ["Cu", "1b", "1/3", "2/3", 0.2049], ["Au", "1b", "1/3", "2/3", 0.79], ["Ga", "1c", "2/3", "1/3", 0.2677], ["Ga", "1c", "2/3", "1/3", 0.7027]], "relaxed_in": "r²SCAN", "starting_structure": "a calculated one from the Open Quantum Materials Database"}, "values": {"sites": {"Zr1": {"Vzz_1e21_V_per_m2": -5.6, "asymmetry": 0.0, "isotope": "91Zr", "quadrupole_coupling_size_MHz": 23.8, "highest_NQR_line_MHz": 7.15}, "Zr2": {"Vzz_1e21_V_per_m2": -8.11, "asymmetry": 0.0, "isotope": "91Zr", "quadrupole_coupling_size_MHz": 34.5, "highest_NQR_line_MHz": 10.4}, "Cu": {"Vzz_1e21_V_per_m2": -0.56, "asymmetry": 0.0, "isotope": "63Cu", "quadrupole_coupling_size_MHz": 3.0, "highest_NQR_line_MHz": 1.5}, "Au": {"Vzz_1e21_V_per_m2": 3.78, "asymmetry": 0.0, "Vzz_axis": "along c (towards a neighbouring Cu)", "isotope": "197Au", "quadrupole_coupling_size_MHz": 50.0, "highest_NQR_line_MHz": 25.0}, "Ga1": {"Vzz_1e21_V_per_m2": 8.56, "asymmetry": 0.0, "isotope": "69Ga", "quadrupole_coupling_size_MHz": 35.4, "highest_NQR_line_MHz": 17.7}, "Ga2": {"Vzz_1e21_V_per_m2": 8.01, "asymmetry": 0.0, "isotope": "69Ga", "quadrupole_coupling_size_MHz": 33.1, "highest_NQR_line_MHz": 16.6}}}, "ground_state": {"method": "r²SCAN", "program": "dft", "energy_above_hull_meV_per_atom": 7, "magnetic_order": "none"}, "notes_on_the_results": {"notes": ["By Löwdin's projections in the DFT code, Au's d orbitals hold 9.47 electrons, and dxy + dx²−y² − (dxz + dyz)/2 − dz² is −0.07, with z along the axis of Vzz. These counts move charge from anions to cations, so they compare only between sites with like neighbours, and to about 0.03 electron. A positive imbalance makes Vzz more positive, but uneven p orbitals, which aren't counted, often outweigh it.", "The gradient at Au is less sure than the known error says. Those of linear gold(I) were 11 to 38% too small, and those of square-planar gold(III) up to 1.9 mm/s off, most of all where the measured one is near zero.", "At Zr1, Zr2, Cu, Ga1 and Ga2, a coarser mesh of k-points may change the gradient by up to a quarter, or by 0.04 × 10²¹ V/m² where it is small."]}, "run_times": {"this_property": ["r²SCAN single point with electric field gradients (6 atoms, 4,356 k-points): 81 s on 4 vCPUs (Intel Xeon).", "r²SCAN single point with electric field gradients on a coarser k-mesh as a check (6 atoms, 2,250 k-points): 26 s on 4 vCPUs (Intel Xeon).", "r²SCAN single point (6 atoms, 972 k-points): 41 s on 4 vCPUs (Intel Xeon).", "Together these used 9.9 vCPU-minutes."]}}